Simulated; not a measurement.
{"formula": "Na2ZnF5", "space_group": "Immm", "property": "plasma frequency and Fermi velocity", "method": {"name": "r²SCAN", "program": "The DFT code and BoltzTraP2 26.3.1", "known_error": "In our tests on 28 metals, its plasma frequencies missed the measured ones by 13% in the median and were mostly too high, most of all in the magnets Fe and FeSn, at 1.7 and 2.6 times the measured."}, "notes": ["BoltzTraP2 interpolated the bands from 2349 irreducible k-points. The sums over the Fermi surface are at 300 K, without spin–orbit coupling. The plasma frequency is Drude's, unscreened. All electrons are taken to have one mean free path λ, which isn't calculated. Correlations that make electrons heavier are left out.", "These are the figures of the magnetic order that is given, and can change much with that order.", "The remaining notes are on the crystal's structure and ground state.", "Without a U, r²SCAN can turn an insulating oxide or halide with moments into a metal.", "r²SCAN can give a metal moments that are too large, or that the real one lacks, and can choose the wrong order."], "caution": "Some of these results are doubtful; see the notes after them.", "structure": {"cell": {"a": 3.841, "b": 5.293, "c": 10.201}, "sites": [["Na", "4i", 0, 0, 0.3227], ["Zn", "2a", 0, 0, 0], ["F", "2b", 0, 0.5, 0.5], ["F", "8l", 0, 0.2504, 0.1358]], "relaxed_in": "r²SCAN", "starting_structure": "a calculated one from the Alexandria database"}, "values": {"plasma_frequency_eV": 1.68, "rms_fermi_velocity_1e5_m_per_s": 2.44, "resistivity_times_mean_free_path_1e-16_ohm_m2": 45.9, "lowest_plasma_frequency_eV": 0.24, "highest_plasma_frequency_eV": 2.22, "resistivity_times_mean_free_path_along_best_axis_1e-16_ohm_m2": 26.7, "resistivity_times_mean_free_path_along_worst_axis_1e-16_ohm_m2": null, "spin_polarisation_of_current_percent": -100}, "ground_state": {"method": "r²SCAN", "program": "dft", "energy_above_hull_meV_per_atom": 19, "magnetic_order": "ferromagnetic", "kind_of_order_is_decided_in_this_method": false}, "notes_on_the_results": {"notes": ["The plasma frequency is 2.22 eV along a, 1.85 along b and 0.24 along c, with a root mean square of 1.68.", "The resistivity times λ is 26.7 × 10⁻¹⁶ Ω m² along b, 36.5 along a and 2100 along c, with a harmonic mean of 45.9. A product of over 999 isn't given as a value, since it is only rough, and the k-mesh's noise can make it far too low.", "The mean plasma frequency is 0.00 eV for the majority spin and 1.68 eV for the minority spin, which add in squares. In these sums the two spins have 0.00 and 0.23 states per eV and atom. With one relaxation time, the current's spin polarisation is 100%, in favour of the minority spin.", "The remaining notes are on the crystal's structure and ground state.", "The magnetic order is undecided, since the lowest states are too close to rank with confidence."]}, "run_times": {"this_property": ["r²SCAN single point with band energies, 9 runs (8 atoms, 960 k-points, spin-polarised): from 13 s to 29 s (both of those: bands at 783 k-points) on 16 vCPUs (Intel Xeon), summing to 3.0 min.", "BoltzTraP2, band interpolation and Boltzmann transport, 4 runs (8 atoms, 3 bands): from 3 s (132 irreducible k-points) to 37 s (2,349 irreducible k-points) on 4 vCPUs (AMD EPYC), summing to 52 s.", "Together these used 52 vCPU-minutes."]}}